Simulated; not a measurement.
{"formula": "Li2AcUF8", "space_group": "I-4", "property": "effective masses", "method": {"name": "r²SCAN+U without spin–orbit coupling or phonons, as the bare bands' conductivity masses, averaged over each edge's carriers at 300 K", "program": "The DFT code and BoltzTraP2 26.3.1"}, "notes": ["A carrier's mass is the harmonic mean over directions.", "The distance to the next band is the least at one k-point, among the states within 0.1 eV of the edge.", "The masses are averaged over magnetic domains.", "A density-of-states mass is that of one band with both spins which would hold as many carriers.", "The moments are held in their order, which a real crystal may have lost at 300 K. Another order, even of nearly the same energy, can halve or double a heavy mass.", "Values are capped at 50 mₑ. A heavier mass is only rough, and the interpolation's noise can make it far too light.", "These masses can depend strongly on the U, and with the same U two codes differed by a quarter in one of our tests. Real carriers in such a crystal may hop as small polarons, which are left out.", "In reality an actinide's 5f bands are much changed by spin–orbit coupling and by correlation, which are left out, so the figures for any edge that is made of them are only a rough guide.", "The remaining notes are on the crystal's structure and ground state.", "The ground state's moments on uranium are the spins alone, without the orbital moments that spin–orbit coupling brings. The real moments on uranium, and their order, may be quite different, or they may vanish.", "In our tests on UO₂, CeO₂ and CeF₃, the gap in r²SCAN+U was about 1 to 3 eV too narrow (against the measured gaps in Chen and Kaltsoyannis, J. Phys. Chem. C 126, 11426, 2022; Lukens et al., Chemical Science, 2023; and Itoh et al., Journal of Luminescence, 2009).", "With spin–orbit coupling a gap in r²SCAN+U is usually too narrow, so it needn't be nearer the real one than the gap without.", "r²SCAN+U can choose the wrong magnetic order, or give one to a crystal that really has none."], "caution": "Some of these results are doubtful; see the notes after them.", "values": {"electron_mass_mₑ": 0.63, "electron_density_of_states_mass_mₑ": 0.38, "effective_density_of_conduction_states_at_300_K_per_cm3": 6e+18, "conduction_bottom_at": "Γ", "distance_to_the_next_conduction_band_of_its_spin_eV": 0.37, "distance_to_the_conduction_bottom_of_the_other_spin_eV": 0.18, "hole_mass_mₑ": "over 50", "hole_masses_by_direction_mₑ": {"in the ab plane": "over 50", "along c": "over 50"}, "hole_density_of_states_mass_mₑ": 34, "effective_density_of_valence_states_at_300_K_per_cm3": 4.9e+21, "valence_top_at": "Γ", "distance_to_the_next_valence_band_of_its_spin_eV": 0.05, "distance_to_the_valence_top_of_the_other_spin_eV": "over 3"}, "structure": {"cell": {"a": 5.345, "c": 11.914}, "sites": [["Li", "2a", 0, 0, 0], ["Li", "2c", 0, 0.5, 0.25], ["Ac", "2b", 0, 0, 0.5], ["U", "2d", 0, 0.5, 0.75], ["F", "8g", 0.1388, 0.2705, 0.9188], ["F", "8g", 0.1524, 0.7711, 0.3263]], "relaxed_in": "r²SCAN+U (U = 1 eV on uranium)", "starting_structure": "a calculated one from the Alexandria database"}, "ground_state": {"method": "r²SCAN+U", "program": "dft", "energy_above_hull_meV_per_atom": 62, "magnetic_order": "ferromagnetic", "kind_of_order_is_decided_in_this_method": false}, "notes_on_the_results": {"notes": ["Holes, whose edge lies at Γ: 1200 mₑ in the ab plane and 1400 along c, with a harmonic mean of 1200. Their density-of-states mass, that of one band with both spins which would hold as many carriers as all their valleys do, is 33.5 mₑ. At the edge's own wavevector, the next band of its spin lies 0.08 eV lower. Among the states within 0.1 eV of the edge, that vertical distance falls to about 0.05 eV. The other spin's edge lies about 5.70 eV lower.", "The remaining notes are on the crystal's structure and ground state.", "The magnetic order is undecided, since the lowest states are too close to rank with confidence.", "The gap depends on the order: in r²SCAN+U and on the same k-points, another state, with opposed spins and no net moment, has a gap that is 0.08 eV wider.", "An order of the f orbitals strains the crystal by up to 0.6% and shifts atoms by up to 0.04 Å, which is averaged out in the structure that is given."], "on_the_method": {"known_error": "We have no test on magnets or on bands as narrow as its holes', whose masses depend strongly on the functional and the U, and whose real carriers often hop as small polarons."}}, "run_times": {"this_property": ["r²SCAN+U single point with band energies, 6 runs (12 atoms, 240 k-points, spin-polarised): from 21 s (bands at 1 k-point) to 2.0 min (bands at 320 k-points) on 16 vCPUs, summing to 8.1 min.", "BoltzTraP2, band interpolation and Boltzmann transport (12 atoms, 6 bands, 288 irreducible k-points): 9 s on 4 vCPUs (AMD EPYC).", "Together these used 2.2 vCPU-hours."]}}